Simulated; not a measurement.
{"formula": "SrFeF5", "space_group": "P2_1/c", "property": "surface energy and band edges", "of": {"face": "(0 0 1)", "termination": "F, with F at 0.10 Å and F at 0.51 Å beneath it as cut"}, "method": {"name": "r²SCAN+U (U = 2.5 eV on Fe) on a slab, with HSE06 for the band edges that are marked so", "program": "dft", "known_error": "Magnets with a gap are untested, and on ten faces of other crystals ionisation energies were on average 0.8 eV too low in r²SCAN and 0.4 eV off in HSE06, and up to 1.7 and 1.1 too low. No slab in those tests had a U."}, "notes": ["The slab was started in the crystal's magnetic order, and no other was tried at the face.", "The band edges are the crystal's own, and leave out the face's states in the gap.", "The moments are sizes, for each element's outermost atoms, however deep those lie. Each is within a sphere whose radius is about 0.4 of its atom's shortest bond, so a change in that bond at the face changes the value by that alone.", "The cut breaks 11.7 Sr–F (2.52 Å) bonds per nm², for the two new faces together.", "With a U, the d or f electrons at a face may have several states, and no other was sought.", "The slab is bare and stoichiometric. A learned potential (PET-OMat) chose its cut and starting positions, from which r²SCAN+U relaxed it, with its middle held. A reconstruction may have been missed.", "The remaining notes are on the crystal's structure and ground state.", "In our tests on five chlorides and bromides, the gap in r²SCAN with a U was up to 1.5 eV too narrow. We have tested no fluoride, whose gap may be several eV too narrow.", "r²SCAN+U can choose the wrong magnetic order, or give one to a crystal that really has none."], "structure": {"cell": {"a": 7.048, "b": 7.271, "c": 14.697, "beta": 95.29}, "sites": [["Sr", "4e", 0.0003, 0.1526, 0.1381], ["Sr", "4e", 0.3095, 0.1555, 0.4134], ["Fe", "4e", 0.1893, 0.6829, 0.1247], ["Fe", "4e", 0.4933, 0.6186, 0.3384], ["F", "4e", 0.0036, 0.0117, 0.6081], ["F", "4e", 0.0288, 0.6912, 0.7062], ["F", "4e", 0.0412, 0.6755, 0.5338], ["F", "4e", 0.304, 0.0029, 0.9048], ["F", "4e", 0.3133, 0.1614, 0.2432], ["F", "4e", 0.3167, 0.197, 0.0685], ["F", "4e", 0.3167, 0.5526, 0.2291], ["F", "4e", 0.3428, 0.6687, 0.8499], ["F", "4e", 0.3493, 0.5782, 0.0405], ["F", "4e", 0.3927, 0.6348, 0.6464]], "relaxed_in": "r²SCAN+U (U = 2.5 eV on Fe)", "starting_structure": "a measured one from the Crystallography Open Database", "slab": {"atoms": 112, "thickness_A": 29.3, "surface_cell": {"a": 7.05, "b": 7.27, "gamma": 90.0}}}, "values": {"surface_energy_J_per_m2": 0.38, "ionisation_energy_eV": 8.68, "electron_affinity_eV": 4.73, "ionisation_energy_hse06_eV": 9.65, "electron_affinity_hse06_eV": 4.35, "gap_at_face_eV": 3.72, "filled_surface_states_above_valence_top_eV": 0.23, "tensile_surface_stress_averaged_over_directions_N_per_m": 0.8, "outer_atoms_move_out_from_slab_middle_A": {"F": -0.14}, "moment_within_spheres_of_topmost_atoms_μB": {"Fe": 4.02}, "their_moment_within_spheres_in_the_crystal_μB": {"Fe": 4.06}}, "ground_state": {"method": "r²SCAN+U", "program": "dft", "energy_above_hull_meV_per_atom": 0, "magnetic_order": "antiferromagnetic"}, "notes_on_the_results": {"notes": ["Another cut of this face gives 0.48 J/m²."]}, "run_times": {"this_property": ["The learned potential PET-OMat, first guess at the structure, which DFT may not use (56 atoms): 14 s on 4 vCPUs (AMD EPYC).", "The learned potential PET-OMat, screening and relaxations of candidate slabs, 6 runs: from 13 s (at most 96 atoms) to 33 min (at most 200 atoms, 14 faces) on 16 vCPUs (AMD EPYC), summing to 45 min.", "r²SCAN+U relaxation in a fixed cell, 7 runs (spin-polarised, cell with vacuum): from 82 s (56 atoms, 9 k-points, 6 steps) to 8.2 min (168 atoms, 6 k-points, 5 steps) on 16 vCPUs (AMD EPYC), summing to 25 min.", "r²SCAN+U single point, 13 runs (spin-polarised): from 21 s (56 atoms, 4 k-points, cell with vacuum) to 4.5 min (168 atoms, 6 k-points, cell with vacuum) on 16 vCPUs (AMD EPYC), summing to 19 min.", "r²SCAN+U single point with band energies, 5 runs (spin-polarised): from 19 s (56 atoms, 8 k-points, bands at 1 k-point) to 13 min (168 atoms, 6 k-points, bands at 17 k-points, cell with vacuum) on 16 vCPUs (AMD EPYC), summing to 24 min.", "HSE06 single point with band energies (56 atoms, 8 k-points, bands at 1 k-point, spin-polarised): 80 s on 32 vCPUs (AMD EPYC).", "HSE06 single point, 3 runs (spin-polarised, cell with vacuum): from 1.8 min (56 atoms, 4 k-points) to 4.4 min (112 atoms, 2 k-points) on 16 vCPUs (AMD EPYC), summing to 8.1 min.", "Together these used 33 vCPU-hours.", "These runs were for 4 cuts of its faces together."]}}